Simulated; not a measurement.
{"material": "amorphous SiO₂/largely crystalline HfO₂ with an oxide layer of 75% Dy and 25% Nb", "family": "dipole layers between amorphous silica and largely crystalline hafnia", "design": {"dopant": "Dy", "codopant": "Nb", "share": 25}, "added_cations_1e14_per_cm2": {"Dy": 5.44, "Nb": 1.81}, "method": "Learned potentials made this structure. NEP89 quenched the two films, and PET-MAD relaxed them, and then, with every mass set to 25 u, melted the middle of the stack at 5000 K, held it at 3200 K for 4.5 ps, cooled it to 1400 K in 9 ps and then to 100 K, and relaxed it. r²SCAN in our DFT code at 500 eV (PAW, Γ point, dipole correction) then relaxed it for up to 12 steps, towards 0.12 eV/Å. Atoms tagged 0 stayed where the potentials put them, and those tagged 2 moved as one body. The undoped stacks' and crystalline oxides' values were calculated beforehand in our DFT code, with the same PAW files. A threshold shift is the vacuum step of a blank, which is the same stack with a layer of HfO₂, less this stack's. The learned potential is poor for open 4f shells, so it melted Y in place of Dy, and only the DFT relaxation tells the two apart. There Dy is trivalent, with its 4f electrons held in the core, so their levels are left out of the gap.", "check_against_measurements": "This method missed its check: for six elements, differences between mean shifts were 0.32 V off, where 0.25 was allowed and predicting no change gives 0.44. That supports a large change's direction, and not its size. The other quantities are unchecked. Measured with Dy alone, in other stacks: about −0.25 V from a 1 nm cap, of which an unknown share reached the interface (Van Elshocht et al., Journal of Vacuum Science and Technology B 27, 209, 2009). No measured shift was compared for Nb.", "limits": "There is no silicon channel, gate metal or fixed charge, and the layer was put at the interface by hand. The potentials have no explicit long-range electrostatics. PET-MAD's energies favour large dipoles more than r²SCAN's do, so it probably exaggerates differences between layers. The slab's free faces can set its gap. The melt's height is fixed by an assumed volume for each oxide, which the added thickness mostly repeats.", "note": "This is one small glass. Its step scatters from glass to glass by 0.6 to 1.2 V, depending on the layer, so only the mean of many is a prediction. A state's shares are as our DFT code divides it among the atoms, and another division would give other shares.", "caution": "Some of these results are doubtful; see the notes after them.", "zero_of_the_shifts": "The blank only adds HfO₂ to HfO₂, which should shift nothing, yet its vacuum step lies 0.26 ± 0.05 V from that of the stack with no layer, for an unknown cause. So the zero of these shifts is unsure by about that much, and those from the blank were mostly more negative than the measured ones.", "threshold_shift_of_all_cells_V": {"mean": -0.32, "standard_error": 0.066, "cells": 128, "mean_from_the_stack_with_no_layer": -0.056}, "r2SCAN": {"vacuum_step_hafnia_less_silica_eV": -2.135, "slab_gap_eV": 3.755, "highest_filled_state_shares": {"Si": 0.03, "O": 0.95, "Hf": 0.0, "Nb": 0.01, "Dy": 0.01}, "lowest_empty_state_shares": {"Si": 0.01, "O": 0.33, "Hf": 0.03, "Nb": 0.62, "Dy": 0.02}, "threshold_shift_V": 1.173, "largest_force_left_eV_per_angstrom": 0.246, "dopants": {"Dy": {"effective_coordination_number": 5.46, "oxygen_bond_angstrom": 2.263, "share_of_its_oxygens_on_Si": 0.46, "share_of_its_oxygens_on_Hf": 0.43}, "Nb": {"effective_coordination_number": 4.63, "oxygen_bond_angstrom": 1.906, "share_of_its_oxygens_on_Si": 0.2, "share_of_its_oxygens_on_Hf": 0.4}}, "Si_O_Si_bridges": 41, "oxygens_on_one_Si": 14, "O_O_bonds": 0}, "structure_from_the_learned_potentials": {"cell_angstrom": [10.5, 10.5, 29.0], "elements": "Si O Si O O Si Si O Si O O O O Si O Si O O O O Si O Si O O Si Si Si O O O O Si O O Si O O O Si O O O Si O Si O O O O O O O Si Si O O O O O O O Si Si Si O Si O O Si O O Hf Hf Hf Hf Hf O O O Hf Hf O Hf Hf O O O O O O Hf O O O O O O Hf Hf O Hf O O O O O O Hf O O O Hf O Hf O Hf Hf O O O O O Hf O Hf O O O O O Hf Hf O Hf Hf O O O O O O O O O Nb Dy O O O O Nb O Dy O O Dy O Dy Dy O Dy O O O O", "tags": "1111001010010000000001011110000101010010101000101011001100011111111100112221222221112211211212121111121211121212221211212212121212211221211121221111111111111111111111", "positions_angstrom": [[7.933, 5.199, 8.635], [3.011, 6.91, 11.051], [0.736, 1.217, 11.429], [1.636, 2.509, 11.494], [0.617, 8.298, 5.588], [5.634, 7.336, 8.268], [1.988, 5.696, 11.035], [6.863, 6.361, 8.718], [9.799, 8.136, 11.341], [8.092, 10.269, 7.664], [0.619, 5.64, 5.723], [4.947, 7.983, 9.556], [3.835, 1.949, 5.097], [0.667, 4.243, 6.554], [4.625, 6.351, 7.442], [8.202, 0.136, 6.07], [4.425, 3.103, 7.339], [7.179, 9.641, 5.258], [0.771, 4.534, 8.152], [8.822, 2.155, 8.298], [4.677, 1.736, 8.177], [1.775, 5.152, 12.52], [8.435, 2.931, 6.931], [2.529, 9.027, 9.655], [4.568, 3.955, 12.4], [4.81, 8.094, 13.326], [1.47, 1.408, 14.19], [1.352, 7.004, 6.184], [7.817, 1.752, 5.947], [5.42, 7.312, 5.096], [9.778, 3.491, 6.231], [10.264, 8.573, 9.801], [3.579, 0.453, 5.74], [8.886, 4.356, 12.789], [2.006, 3.444, 6.121], [3.674, 8.238, 10.507], [9.753, 10.49, 5.589], [1.272, 7.04, 7.817], [2.794, 4.642, 10.078], [5.799, 8.831, 5.662], [1.888, 0.158, 15.168], [2.869, 7.014, 5.635], [3.649, 8.731, 14.37], [7.788, 0.97, 8.712], [6.238, 1.427, 8.501], [0.658, 9.84, 6.085], [8.181, 4.61, 10.134], [2.009, 0.063, 5.531], [9.274, 6.039, 8.215], [0.725, 9.852, 7.694], [7.807, 0.534, 10.261], [8.938, 9.435, 11.964], [3.978, 0.544, 7.318], [3.627, 3.347, 5.943], [8.244, 5.305, 11.655], [0.923, 0.397, 10.081], [5.976, 8.555, 7.255], [4.214, 4.76, 5.344], [7.401, 4.099, 7.454], [0.661, 7.995, 12.154], [8.842, 6.831, 11.451], [4.027, 1.903, 9.645], [5.543, 5.057, 13.103], [0.327, 5.992, 8.662], [8.475, 0.5, 11.733], [4.292, 8.813, 11.913], [1.007, 9.501, 9.263], [6.686, 5.542, 12.084], [4.566, 9.791, 5.18], [4.319, 6.324, 5.84], [2.737, 2.41, 14.063], [0.614, 6.038, 10.234], [6.858, 4.435, 22.372], [9.445, 2.682, 23.471], [4.195, 9.684, 23.463], [2.566, 4.434, 18.058], [9.447, 9.681, 23.468], [8.298, 0.935, 23.896], [5.449, 6.182, 21.888], [2.727, 6.184, 22.083], [1.611, 4.435, 22.375], [5.496, 6.289, 19.707], [9.628, 6.832, 17.871], [0.013, 2.929, 19.787], [9.444, 6.18, 23.47], [5.489, 4.437, 23.847], [6.724, 7.976, 20.223], [1.335, 4.473, 20.247], [0.239, 7.937, 23.837], [1.2, 0.433, 12.844], [3.458, 1.389, 16.817], [1.612, 7.935, 22.367], [8.22, 8.26, 16.425], [8.297, 4.435, 23.899], [1.42, 6.023, 18.181], [0.238, 4.43, 23.844], [9.832, 8.631, 14.557], [1.042, 1.033, 20.208], [7.798, 0.882, 17.868], [2.505, 1.184, 18.568], [2.881, 4.283, 16.094], [6.86, 7.93, 22.368], [6.644, 0.907, 20.242], [2.724, 2.687, 22.087], [4.097, 0.666, 19.698], [10.263, 5.755, 15.142], [4.187, 9.193, 17.16], [0.2, 2.677, 21.889], [5.384, 2.486, 19.786], [7.979, 6.18, 22.077], [4.259, 8.001, 19.703], [5.446, 2.693, 21.887], [6.862, 0.934, 22.369], [2.724, 9.685, 22.075], [0.214, 9.565, 19.776], [5.488, 0.936, 23.836], [3.414, 3.13, 11.025], [5.403, 9.63, 19.761], [8.298, 7.927, 23.896], [9.319, 4.655, 19.555], [7.974, 2.686, 22.082], [3.048, 7.938, 23.894], [8.863, 2.328, 18.817], [4.195, 2.686, 23.473], [1.432, 7.899, 20.167], [1.609, 0.934, 22.369], [1.325, 7.91, 16.13], [3.048, 0.933, 23.894], [1.673, 9.842, 18.364], [0.197, 9.686, 21.883], [5.489, 7.935, 23.84], [8.048, 8.066, 18.453], [7.805, 4.192, 18.2], [3.048, 4.438, 23.904], [4.196, 6.185, 23.473], [0.084, 6.259, 19.698], [5.447, 9.68, 21.88], [6.231, 8.592, 13.789], [9.403, 7.944, 20.04], [6.321, 4.341, 20.134], [0.204, 6.18, 21.89], [1.201, 2.757, 18.165], [0.238, 0.93, 23.843], [7.971, 9.682, 22.086], [8.066, 0.974, 15.963], [10.031, 7.351, 16.004], [1.29, 4.384, 14.39], [9.204, 10.015, 18.54], [3.612, 3.034, 19.1], [6.642, 9.694, 18.178], [8.319, 3.947, 16.408], [3.83, 10.244, 15.732], [7.007, 6.185, 18.35], [2.695, 7.821, 18.15], [4.072, 5.732, 18.443], [0.205, 2.379, 14.496], [1.407, 8.788, 13.903], [4.701, 6.446, 13.446], [7.847, 9.66, 14.593], [8.366, 2.963, 14.429], [6.388, 2.58, 18.019], [4.464, 2.885, 15.318], [5.212, 0.699, 15.054], [7.754, 0.956, 13.107], [6.072, 4.165, 14.397], [9.697, 1.564, 11.624]]}, "structure_after_r2SCAN": {"cell_angstrom": [10.5, 10.5, 29.0], "elements": "Si O Si O O Si Si O Si O O O O Si O Si O O O O Si O Si O O Si Si Si O O O O Si O O Si O O O Si O O O Si O Si O O O O O O O Si Si O O O O O O O Si Si Si O Si O O Si O O Hf Hf Hf Hf Hf O O O Hf Hf O Hf Hf O O O O O O Hf O O O O O O Hf Hf O Hf O O O O O O Hf O O O Hf O Hf O Hf Hf O O O O O Hf O Hf O O O O O Hf Hf O Hf Hf O O O O O O O O O Nb Dy O O O O Nb O Dy O O Dy O Dy Dy O Dy O O O O", "tags": "1111001010010000000001011110000101010010101000101011001100011111111100112221222221112211211212121111121211121212221211212212121212211221211121221111111111111111111111", "positions_angstrom": [[7.961, 5.226, 8.593], [2.986, 7.061, 11.052], [0.668, 1.437, 11.117], [1.454, 2.79, 11.026], [0.617, 8.298, 5.588], [5.634, 7.336, 8.268], [2.125, 5.74, 10.899], [6.863, 6.361, 8.718], [9.822, 8.241, 11.351], [8.092, 10.269, 7.664], [0.619, 5.64, 5.723], [4.962, 8.008, 9.564], [3.835, 1.949, 5.097], [0.667, 4.243, 6.554], [4.625, 6.351, 7.442], [8.202, 0.136, 6.07], [4.425, 3.103, 7.339], [7.179, 9.641, 5.258], [0.771, 4.534, 8.152], [8.822, 2.155, 8.298], [4.677, 1.736, 8.177], [1.971, 5.102, 12.353], [8.435, 2.931, 6.931], [2.548, 9.165, 9.649], [4.631, 4.103, 12.495], [4.986, 8.317, 13.223], [1.531, 1.572, 13.767], [1.352, 7.004, 6.184], [7.817, 1.752, 5.947], [5.42, 7.312, 5.096], [9.778, 3.491, 6.231], [10.318, 8.652, 9.838], [3.579, 0.453, 5.74], [9.196, 4.532, 12.716], [2.006, 3.444, 6.121], [3.684, 8.352, 10.47], [9.753, 10.49, 5.589], [1.272, 7.04, 7.817], [3.069, 4.744, 10.027], [5.799, 8.831, 5.662], [2.1, 0.402, 14.767], [2.869, 7.014, 5.635], [3.939, 8.933, 14.378], [7.788, 0.97, 8.712], [6.238, 1.427, 8.501], [0.658, 9.84, 6.085], [8.335, 4.648, 10.078], [2.009, 0.063, 5.531], [9.286, 6.089, 8.167], [0.725, 9.852, 7.694], [7.752, 0.45, 10.218], [8.996, 9.574, 11.981], [3.978, 0.544, 7.318], [3.627, 3.347, 5.943], [8.42, 5.385, 11.56], [0.854, 0.548, 9.836], [5.976, 8.555, 7.255], [4.214, 4.76, 5.344], [7.401, 4.099, 7.454], [0.627, 7.966, 12.204], [8.848, 6.953, 11.361], [4.051, 1.979, 9.688], [5.688, 5.239, 13.018], [0.331, 5.992, 8.64], [8.468, 0.604, 11.632], [4.228, 8.987, 11.889], [1.019, 9.575, 9.235], [6.851, 5.5, 11.969], [4.566, 9.791, 5.18], [4.319, 6.324, 5.84], [2.796, 2.498, 13.338], [0.684, 6.027, 10.202], [6.841, 4.765, 21.941], [9.428, 3.012, 23.04], [4.178, 10.014, 23.032], [2.604, 4.734, 17.508], [9.43, 10.011, 23.037], [8.281, 1.265, 23.465], [5.432, 6.513, 21.456], [2.71, 6.514, 21.652], [1.594, 4.765, 21.944], [5.516, 6.588, 19.249], [9.807, 7.344, 17.556], [0.058, 3.265, 19.367], [9.427, 6.51, 23.039], [5.472, 4.767, 23.416], [6.702, 8.304, 19.785], [1.341, 4.805, 19.864], [0.221, 8.267, 23.406], [1.226, 0.59, 12.462], [3.428, 1.817, 16.38], [1.594, 8.265, 21.936], [8.282, 8.518, 16.058], [8.28, 4.765, 23.468], [1.472, 6.287, 17.792], [0.221, 4.76, 23.413], [10.126, 9.277, 14.452], [1.066, 1.357, 19.788], [7.78, 1.204, 17.622], [2.52, 1.493, 18.153], [2.683, 4.521, 15.541], [6.843, 8.26, 21.937], [6.636, 1.214, 19.762], [2.707, 3.017, 21.656], [4.082, 1.053, 19.36], [10.19, 6.319, 14.713], [4.212, 9.812, 17.164], [0.183, 3.007, 21.458], [5.369, 2.83, 19.359], [7.962, 6.511, 21.646], [4.256, 8.255, 19.338], [5.428, 3.023, 21.456], [6.844, 1.265, 21.938], [2.707, 10.015, 21.644], [0.22, 9.884, 19.362], [5.47, 1.266, 23.404], [3.376, 3.187, 11.103], [5.322, 9.935, 19.256], [8.281, 8.257, 23.465], [9.366, 5.003, 19.102], [7.957, 3.016, 21.651], [3.031, 8.268, 23.463], [8.858, 2.65, 18.533], [4.178, 3.016, 23.042], [1.46, 8.228, 19.735], [1.592, 1.264, 21.938], [1.561, 8.161, 15.766], [3.031, 1.263, 23.463], [1.64, 10.168, 17.935], [0.18, 10.016, 21.452], [5.472, 8.265, 23.409], [8.084, 8.394, 18.111], [7.862, 4.501, 17.801], [3.03, 4.768, 23.473], [4.179, 6.515, 23.042], [0.136, 6.58, 19.311], [5.43, 10.01, 21.449], [6.435, 8.846, 13.479], [9.4, 8.269, 19.727], [6.331, 4.677, 19.735], [0.187, 6.51, 21.459], [1.226, 3.076, 17.752], [0.221, 1.26, 23.412], [7.954, 10.012, 21.655], [8.071, 1.285, 15.709], [10.16, 7.821, 15.69], [0.806, 4.628, 13.985], [9.207, 10.336, 18.17], [3.631, 3.389, 18.641], [6.683, 9.969, 17.763], [8.625, 4.222, 16.096], [3.966, 10.616, 15.509], [7.085, 6.497, 17.941], [2.71, 8.124, 17.766], [4.132, 6.054, 17.91], [0.266, 2.462, 14.212], [1.698, 8.98, 13.645], [4.922, 6.669, 13.309], [8.006, 9.943, 14.381], [8.233, 3.076, 14.27], [6.426, 2.939, 17.622], [4.316, 3.24, 14.728], [5.277, 1.07, 14.749], [7.714, 1.171, 12.932], [6.236, 4.388, 14.332], [9.625, 1.7, 11.41]]}, "notes_on_the_results": {"known_limit": "Where our DFT code holds a lanthanide's 4f shell in the core, it uses pslibrary's PAW files with an added f projector. That projector was set by agreement with VASP, so a repeat in VASP isn't wholly independent. "}, "run_times": ["melt and quench of 2 cells with the learned potential PET-MAD, 64 runs (166 atoms): 2,020 to 5,031 s each on 4 vCPUs (AMD EPYC, Intel Xeon).", "r²SCAN relaxation in our DFT code, 128 runs (166 atoms): 117 to 952 s each on 16 vCPUs (AMD EPYC, Intel Xeon).", "HSE06 single point in our DFT code, 4 runs (166 atoms): 514 to 1,185 s each on 16 vCPUs (AMD EPYC, Intel Xeon)."]}